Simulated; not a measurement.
{"conductor": "TiSi2 (C54)", "space_group": "Fddd", "grain_boundary": "asymmetric 77° boundary (-7 1 5)/(0 1 -2)", "series": ["Asymmetric high-angle grain boundaries in TiSi2 (C54)"], "method_of_the_energies": "Plane-wave PAW DFT in our DFT code, at 0 K, without vibrations or spin–orbit coupling. The periodic cell has 300 atoms, and two boundaries about 16 Å apart, which an inversion makes alike. r²SCAN relaxed its atoms (to 0.015 eV/Å, on a coarser mesh, and without the program's test for saddles) and its third vector. The energies are single points on a mesh of 16 k-points in the whole zone, in a single layer along the normal, with a Gaussian smearing of 0.15 eV extrapolated to none, and with the search for lower electronic states on. Those in PBEsol and RPBE are on r²SCAN's structures, scaled evenly to each method's own bulk volume. The plane waves fade out smoothly around 450 eV in r²SCAN, 450 eV in PBEsol and 450 eV in RPBE. The boundary's energy is the excess over the perfect crystal, strained as each grain is, on the same k-points in the plane, so that much of their error cancels.", "method_of_the_resistance": "Landauer transmission at zero bias between two semi-infinite perfect crystals, from plane-wave PAW DFT in our DFT code, in r²SCAN, PBEsol and LAK (the meta-GGA of Lebeda, Aschebrock and Kümmel), all on one structure. The junction's potential comes from a slab of 437 atoms, with about 15 Å or more of each crystal, k-points that span 38 Å or more, a Gaussian smearing of 0.1 eV and no search for lower electronic states. Each crystal's potential comes from a bulk run of its own. The plane waves fade out smoothly around 360 eV in r²SCAN, 330 eV in PBEsol and 570 eV in LAK. The conductance per area, G, is averaged over the electrons' energies at 300 K, with the atoms at rest, and is summed over 42 inequivalent k-points in r²SCAN, on a fixed mesh of 10×8. With G₁ and G₂ the perfect crystals' ballistic conductances, the specific resistance is 1/G − (1/G₁ + 1/G₂)/2, a formula that takes the arriving electrons' directions to be randomised. 1 fΩ m² is 10⁻¹⁵ Ω m². The junction is one boundary of the periodic cell, cut midway to the next on each side, and not relaxed again. The program's second, refined self-consistent run was left out.", "structure_found_by": "Learned potentials only proposed the structures. 4 independent searches, and one more from their best, made 8,443 trials on the learned PET-MAD-XS, many with annealing, that varied the grains' slide and the boundary's number of atoms, and exchanged unlike atoms, at the crystal's own composition. The learned PET-MAD ranked the best, and another learned potential annealed the lowest again. r²SCAN relaxed 21 candidates, and this is the lowest that ended soundly, as the relaxation's mesh ranked them. No larger repeat was tried, and the search kept the boundary to a layer about 10 Å thick.", "tests": "These tests began from our usual meshes, which have a single layer of k-points along the normal. We tested one randomly drawn high-angle boundary in each of nine conductors, in r²SCAN. Grains about 1.7 times as thick changed the energy by at most 3%. Outside MoSi2, they changed the resistance by 4% in Cu and by under 2% in the rest. In six, 18 Å of each crystal in place of 11, and a finer sum over k-points, each changed the resistance by under 1%. MoSi2's changed by 7% with a longer slab and by 2% with a finer sum. Searches twice as long, from other seeds, changed the energy by at most 1.9% for eight boundaries in elemental metals and eight in compounds, but two of their resistances by 5 and 9%. For one boundary each in CoAl, RhAl, IrAl, NiSi and NiSi2, 22 Å of each crystal in place of 15 changed the resistance by at most 0.4%, though a crystal's potential had strayed by up to 0.5 eV. On 15 ordered grain boundaries in 11 conductors, 25 Å of each crystal in the slab changed the resistance by at most 0.5%. As a second code, SIESTA with TBtrans repeated 21 of our smaller general boundaries and faults in PBEsol, on the same structures and by the same formula. Of those, 9 had guests, and all were drawn at random. Our DFT code's whole resistance differed from SIESTA's by a median 0.9%, and by at most 19%.", "lab_check": "We found no usable measurement of the resistance of a boundary or fault in such a compound. On elemental metals' clean boundaries this method missed its lab check, as in earlier studies, since real polycrystals resisted up to several times as much. These energies haven't been compared with measurements.", "geometry": {"chosen": "At random, from the boundaries with unlike planes on the two sides that fit a small periodic cell, are turned by over 15° and lie over 10° from a symmetric one. It stands for a general boundary, but isn't a draw from a real film's.", "lower grain": {"plane": "(-7 1 5)", "along_x": "[-1 -2 -1]"}, "upper grain": {"plane": "(0 1 -2)", "along_x": "[1 -2 -1]"}, "disorientation_deg": 77, "that_smallest_equivalent_rotation's_axis_from_the_boundary's_normal_deg": 65, "largest_strain_of_either_grain_in_the_plane_percent": 0.47, "r²SCAN_lattice_constants_A": [4.779, 8.228, 8.521]}, "energy_J_m2": {"r²SCAN": 1.56, "PBEsol": 1.67, "RPBE": 1.46}, "resistance": {"r²SCAN": {"specific_resistance_fOhm_m2": 2.36, "conductance_per_fOhm_m2": 0.2514, "perfect_crystal's_ballistic_conductance_per_fOhm_m2": {"lower grain": 0.652, "upper grain": 0.589}, "percent_of_channels_reflected": {"lower grain": 61.5, "upper grain": 57.3}, "percent_that_must_reflect_for_want_of_a_channel_at_the_same_wavevector_of_this_cell": {"lower grain": 12.0, "upper grain": 2.0}, "change_in_the_resistance_on_every_other_k_point_percent": -0.1}, "PBEsol": {"specific_resistance_fOhm_m2": 2.35, "conductance_per_fOhm_m2": 0.2521, "perfect_crystal's_ballistic_conductance_per_fOhm_m2": {"lower grain": 0.651, "upper grain": 0.588}, "percent_of_channels_reflected": {"lower grain": 61.3, "upper grain": 57.1}, "percent_that_must_reflect_for_want_of_a_channel_at_the_same_wavevector_of_this_cell": {"lower grain": 12.0, "upper grain": 2.0}, "change_in_the_resistance_on_every_other_k_point_percent": 0.2}, "LAK": {"specific_resistance_fOhm_m2": 2.33, "conductance_per_fOhm_m2": 0.2538, "perfect_crystal's_ballistic_conductance_per_fOhm_m2": {"lower grain": 0.655, "upper grain": 0.593}, "percent_of_channels_reflected": {"lower grain": 61.2, "upper grain": 57.2}, "percent_that_must_reflect_for_want_of_a_channel_at_the_same_wavevector_of_this_cell": {"lower grain": 12.0, "upper grain": 3.0}, "change_in_the_resistance_on_every_other_k_point_percent": -0.2}}, "its_range_across_methods_as_percent_of_their_mean": 1.3, "resistivity_that_one_such_boundary_across_a_line_every_10_nm_would_add_uOhm_cm": {"r²SCAN": 23.6, "PBEsol": 23.5, "LAK": 23.3}, "resistance_over_that_of_a_wall_that_scatters_every_electron_at_random": {"r²SCAN": 1.5, "PBEsol": 1.5, "LAK": 1.5}, "copper_by_the_same_methods": {"of": "the mean of six asymmetric high-angle grain boundaries", "specific_resistance_fOhm_m2": {"r²SCAN": 0.185, "PBEsol": 0.184, "LAK": 0.19}, "this_one's_over_that": {"r²SCAN": 13, "PBEsol": 13, "LAK": 12}}, "another_form_of_this_boundary": {"about": "In r²SCAN, the highest form on which one of the searches ended, as the relaxation's mesh ranked them.", "energy_J_m2": 1.58, "specific_resistance_fOhm_m2": 2.55}, "the_boundary": {"about": "In r²SCAN, against the perfect crystal with as many atoms. An atom is disturbed if its dozen or so nearest neighbours lie, as a root mean square, over 0.25 Å from their places on either side, where one of the wrong element counts as missing.", "repeat's_area_A2": 132.7, "excess_volume_A3_per_A2": 0.21, "disturbed_atoms_per_nm2": 43.0, "thickness_of_their_layer_A": 7.8, "change_in_pairs_within_2.99_A_per_nm2": {"Si–Si": -2.6, "Si–Ti": -12.1, "Ti–Ti": 3.0}, "shortest_distances_A": {"Si–Si": {"here": 2.27, "in_the_bulk": 2.52}, "Si–Ti": {"here": 2.42, "in_the_bulk": 2.55}, "Ti–Ti": {"here": 2.88, "in_the_bulk": 3.19}}, "roomiest_hole's_distance_to_its_atoms_A": {"here": 2.16, "in_the_bulk": 1.74}}, "structure": {"repeat_in_the_plane_A": [[9.5689, 0.0, 0.0], [-3.4637, 13.8684, 0.0]], "lower_crystal": {"fills_the_heights_below_A": 0.0, "vectors_A": [[-9.5689, 0.0, 0.0], [3.4637, -13.8684, 0.0], [2.5287, -4.1577, 0.6312]], "atoms_A": [["Ti", 6.321, 7.452, -0.08], ["Ti", 9.353, 6.416, 0.08], ["Si", 13.514, 6.048, 0.133], ["Si", 11.226, 4.699, 0.339], ["Si", 11.729, 7.82, -0.133], ["Si", 6.976, 5.012, 0.293]]}, "atoms_between_A": [["Ti", -0.211, 6.426, 0.103], ["Si", 3.938, 6.034, 0.129], ["Si", 7.003, 5.004, 0.295], ["Si", 1.664, 4.697, 0.375], ["Si", 4.7, 3.65, 0.524], ["Ti", -0.702, 3.294, 0.595], ["Ti", 2.311, 2.255, 0.751], ["Si", 6.489, 1.885, 0.773], ["Si", -0.066, 0.849, 0.93], ["Si", 4.203, 0.551, 0.976], ["Si", 3.746, 13.367, 1.11], ["Ti", -1.642, 13.031, 1.192], ["Ti", 1.351, 11.971, 1.335], ["Si", 5.529, 11.625, 1.36], ["Si", -1.021, 10.576, 1.519], ["Si", 3.232, 10.246, 1.536], ["Si", 6.275, 9.251, 1.68], ["Ti", 0.849, 8.847, 1.806], ["Ti", 3.879, 7.792, 1.949], ["Si", -1.528, 7.455, 2.003], ["Si", 5.747, 6.028, 2.164], ["Si", 1.532, 6.399, 2.192], ["Si", -0.761, 5.092, 2.419], ["Ti", 3.408, 4.678, 2.488], ["Ti", 6.458, 3.643, 2.622], ["Si", 1.039, 3.317, 2.71], ["Si", 4.085, 2.235, 2.836], ["Si", 8.335, 1.922, 2.864], ["Si", 1.76, 0.931, 3.075], ["Ti", 5.973, 0.54, 3.083], ["Ti", 5.508, 13.375, 3.248], ["Si", 0.098, 13.048, 3.305], ["Si", 3.111, 11.953, 3.364], ["Si", -2.15, 11.708, 3.438], ["Si", 0.807, 10.657, 3.62], ["Ti", 4.961, 10.248, 3.634], ["Si", 5.654, 7.796, 3.78], ["Ti", -1.573, 9.228, 3.8], ["Si", 2.546, 8.824, 3.853], ["Si", 0.279, 7.455, 4.141], ["Si", 3.365, 6.439, 4.321], ["Ti", 7.531, 6.169, 4.41], ["Si", 5.162, 4.675, 4.584], ["Ti", 1.026, 5.047, 4.616], ["Si", 8.264, 3.657, 4.635], ["Si", 2.916, 3.271, 4.798], ["Si", 5.965, 2.29, 4.9], ["Ti", 0.534, 1.968, 5.08], ["Si", 7.735, 0.576, 5.215], ["Ti", 3.535, 0.864, 5.252], ["Si", 1.973, 13.023, 5.309], ["Si", -2.294, 13.395, 5.439], ["Si", 4.845, 12.018, 5.459], ["Si", 6.71, 10.556, 5.543], ["Ti", -0.44, 11.663, 5.693], ["Ti", 2.577, 10.576, 5.697], ["Si", 4.328, 8.724, 5.729], ["Si", 0.326, 9.237, 5.767], ["Si", 6.773, 8.188, 5.885], ["Ti", 2.113, 7.479, 6.288], ["Si", 7.137, 4.761, 6.443], ["Si", -0.243, 6.278, 6.496], ["Ti", 5.011, 6.302, 6.591], ["Si", 2.661, 4.608, 6.813], ["Ti", 4.789, 3.283, 6.845], ["Si", 0.278, 3.957, 6.958], ["Ti", 7.735, 2.345, 7.109], ["Si", 5.376, 0.802, 7.168], ["Si", 0.02, 0.517, 7.393], ["Si", -1.43, 9.69, 7.397], ["Ti", 3.798, 12.948, 7.484], ["Si", 1.477, 11.907, 7.578], ["Si", -0.453, 13.655, 7.614], ["Si", 4.091, 10.311, 7.637], ["Ti", 6.54, 11.844, 7.754], ["Ti", 7.402, 7.189, 7.996], ["Si", 1.354, 9.477, 8.151], ["Si", 3.054, 6.431, 8.353], ["Ti", 1.826, 2.292, 8.569], ["Si", 6.411, 4.711, 8.591], ["Si", 5.887, 9.253, 8.595], ["Ti", 0.633, 6.9, 8.902], ["Ti", -0.469, 11.414, 9.002], ["Si", 5.469, 2.236, 9.061], ["Si", 7.437, 0.929, 9.231], ["Si", 5.135, 6.787, 9.251], ["Si", 0.122, 4.198, 9.435], ["Si", -2.106, 13.577, 9.441], ["Si", 3.573, 11.424, 9.578], ["Si", -0.954, 8.832, 9.593], ["Ti", 4.147, 4.233, 9.71], ["Ti", 1.849, 13.368, 9.732], ["Ti", 3.24, 8.777, 9.832], ["Si", -0.246, 1.86, 10.147], ["Si", 6.746, 10.91, 10.194], ["Si", 7.875, 6.179, 10.214], ["Si", 3.612, 1.548, 10.439], ["Si", 1.426, 10.692, 10.47], ["Si", 2.465, 6.19, 10.584], ["Ti", 7.31, 3.552, 10.68], ["Ti", 5.078, 12.977, 10.777], ["Ti", 6.218, 8.293, 10.876], ["Si", 1.893, 3.491, 11.007], ["Si", -0.403, 12.751, 11.138], ["Si", 0.815, 8.133, 11.142], ["Si", 5.585, 5.632, 11.383], ["Si", 4.529, 10.29, 11.465], ["Si", 6.699, 0.925, 11.537], ["Ti", 0.221, 5.494, 11.705], ["Ti", 1.368, 0.88, 11.728], ["Ti", -0.915, 10.149, 11.751], ["Si", 4.897, 3.049, 11.978], ["Si", 2.609, 12.277, 12.059], ["Si", 3.803, 7.678, 12.064], ["Si", -0.358, 2.908, 12.344], ["Si", -1.474, 7.529, 12.351], ["Si", -2.676, 12.166, 12.379], ["Ti", 4.363, 0.447, 12.64], ["Ti", 3.21, 5.046, 12.646], ["Ti", 2.082, 9.692, 12.702], ["Si", 7.387, 4.873, 12.967], ["Si", 8.576, 0.296, 13.012], ["Si", 6.277, 9.54, 13.063], ["Si", 2.646, 2.467, 13.264], ["Si", 1.496, 7.073, 13.303], ["Si", 0.341, 11.714, 13.313], ["Ti", 6.8, 2.315, 13.59], ["Ti", 5.686, 6.924, 13.601], ["Ti", 4.508, 11.569, 13.639], ["Si", 0.83, 4.448, 13.946], ["Si", -1.466, 13.701, 13.971], ["Si", -0.322, 9.077, 13.976], ["Si", 5.084, 4.322, 14.206], ["Si", 2.777, 13.576, 14.233], ["Si", 3.943, 8.949, 14.245], ["Ti", -0.901, 6.45, 14.556], ["Ti", 0.27, 1.846, 14.568], ["Ti", -2.042, 11.103, 14.594], ["Si", 3.28, 6.302, 14.878], ["Si", 4.407, 1.684, 14.887], ["Si", 2.122, 10.946, 14.914], ["Si", 8.104, 3.85, 15.154], ["Si", 5.8, 13.109, 15.189], ["Si", 6.941, 8.476, 15.2], ["Ti", 2.701, 3.699, 15.502], ["Ti", 1.56, 8.337, 15.512], ["Ti", 0.401, 12.956, 15.532], ["Si", 6.274, 5.845, 15.82], ["Si", 7.431, 1.238, 15.826], ["Si", 5.131, 10.477, 15.852]], "upper_crystal": {"fills_the_heights_above_A": 15.982, "vectors_A": [[1.1546, -4.6228, 0.0], [9.5689, 0.0, 0.0], [-4.1211, 1.4008, 1.8916]], "atoms_A": [["Ti", -3.86, 3.249, 16.453], ["Ti", -1.417, 5.109, 17.401], ["Si", 2.164, 7.256, 17.733], ["Si", -0.14, 6.667, 18.962], ["Si", 0.973, 5.724, 16.122], ["Si", -3.811, 4.492, 18.676]]}}, "notes_on_the_results": {"doubts": ["In r²SCAN another form, within 0.01 J/m² of this one, resists 8% more."]}, "run_times": ["r²SCAN relaxation of the bulk, in our DFT code (6 atoms): 46 s on 16 vCPUs (AMD EPYC).", "r²SCAN relaxation of the two strained crystals, in our DFT code (6 atoms): 34 s on one H100.", "search for the boundary's low forms, on the learned potentials PET-MAD-XS and PET-MAD, 5 runs: 6,986 to 7,075 s each on 32 vCPUs (AMD EPYC, Intel Xeon).", "anneals by molecular dynamics, and relaxations with a learned potential, and not DFT, 3 runs (288 to 306 atoms): 248 to 800 s each on one shared H100.", "r²SCAN relaxation of a form of the boundary, in our DFT code, 21 runs (282 to 306 atoms): 13 to 27 s each on one H100.", "r²SCAN single points of the grains' perfect crystals, in our DFT code, 2 runs (6 atoms): 8 to 18 s each on one H100.", "r²SCAN single point of the bicrystal, in our DFT code, 2 runs (300 to 306 atoms): 57 to 64 s each on one H100.", "PBEsol relaxation of the bulk, in our DFT code (6 atoms): 30 s on 16 vCPUs (AMD EPYC).", "PBEsol single point of the bicrystal, in our DFT code (300 atoms): 28 s on one H100.", "PBEsol single points of the grains' perfect crystals, in our DFT code (6 atoms): 11 s on one H100.", "RPBE relaxation of the bulk, in our DFT code (6 atoms): 29 s on 16 vCPUs (AMD EPYC).", "RPBE single point of the bicrystal, in our DFT code (300 atoms): 41 s on one H100.", "RPBE single points of the grains' perfect crystals, in our DFT code (6 atoms): 11 s on one H100.", "r²SCAN transmission in our DFT code, 2 runs (437 to 440 atoms): 185 to 197 s each on one H100.", "PBEsol transmission in our DFT code (437 atoms): 170 s on one H100.", "LAK transmission in our DFT code (437 atoms): 665 s on one H100."]}